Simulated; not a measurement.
{"formula": "NiCr2S4", "space_group": "C2/m", "property": "shifts of the vibrations at Γ with pressure", "method": {"name": "harmonic modes at Γ, from force constants by displacements in r²SCAN, in cells with 2% less and more volume, with the shape and atoms relaxed, in the same magnetic order", "program": "The DFT code, with our own scripts for the modes and their slopes", "known_error": "We haven't tested a magnet's slopes against measurement, but in 14 insulators without moments, half of 62 measured slopes, all under 10 cm⁻¹ per GPa, were met within 0.4."}, "notes": ["A Grüneisen parameter is −d ln ν/d ln V, and a slope is that times the frequency over the bulk modulus, both at zero pressure and 0 K.", "In our tests, two codes' Grüneisen parameters differed by up to 0.15 for lines above 170 cm⁻¹, and mostly by up to 0.4 for those from 90 to 150, and none under 90 was compared. For a line near 90 cm⁻¹ that pressure softens fast, they were −5.9 and −4.4.", "Polar modes are taken at their transverse frequencies.", "The cell's angles change too, so the axes' changes needn't add up to the volume's.", "The remaining notes are on the crystal's structure and ground state.", "A real form can lie above another if it is made at high pressure or temperature. DFT can also misrank two forms, as r²SCAN puts rutile above anatase, and hcp Co above bcc.", "A non-collinear magnetic order, of which none was calculated, may be lower.", "r²SCAN's large moments can open a gap in a chalcogenide or pnictide of Fe, Co or Ni that is really a metal, as FeSe is, though a real gap may also be over twice as wide.", "r²SCAN can choose the wrong magnetic order, or give one to a crystal that really has none."], "caution": "The crystal's structure or ground state is in some doubt; see the notes after the results.", "structure": {"cell": {"a": 12.468, "b": 3.445, "c": 5.898, "beta": 116.99}, "sites": [["Ni", "2a", 0, 0, 0], ["Cr", "4i", 0.262, 0, 0.2818], ["S", "4i", 0.1208, 0, 0.4474], ["S", "4i", 0.3656, 0, 0.0214]], "relaxed_in": "r²SCAN", "starting_structure": "a measured one from the Crystallography Open Database"}, "values": {"highest_mode_slope_cm-1_per_GPa": 4.7, "highest_mode_gruneisen_parameter": 0.99, "least_gruneisen_parameter_of_modes_from_50_cm-1": 0.4, "modes": [{"frequency_cm-1": 128, "symmetry": "Au", "allowed_in": "infrared", "gruneisen_parameter": 2.4, "slope_cm-1_per_GPa": 3.9, "kinetic_energy_and_motion": "Ni 74%, Cr 19%; stretches Ni–S"}, {"frequency_cm-1": 149, "symmetry": "Bu", "allowed_in": "infrared", "gruneisen_parameter": 2.4, "slope_cm-1_per_GPa": 4.4, "kinetic_energy_and_motion": "Ni 76%, Cr 16%; stretches Ni–S"}, {"frequency_cm-1": 153, "symmetry": "Bg", "allowed_in": "Raman", "gruneisen_parameter": 0.4, "slope_cm-1_per_GPa": 0.8, "kinetic_energy_and_motion": "Cr 71%, S 29%"}, {"frequency_cm-1": 180, "symmetry": "Ag", "allowed_in": "Raman", "gruneisen_parameter": 0.93, "slope_cm-1_per_GPa": 2.1, "kinetic_energy_and_motion": "Cr 53%, S 47%"}, {"frequency_cm-1": 202, "symmetry": "Ag", "allowed_in": "Raman", "gruneisen_parameter": 0.73, "slope_cm-1_per_GPa": 1.9, "kinetic_energy_and_motion": "Cr 68%, S 32%"}, {"frequency_cm-1": 202, "symmetry": "Bu", "allowed_in": "infrared", "gruneisen_parameter": 1.73, "slope_cm-1_per_GPa": 4.4, "kinetic_energy_and_motion": "Ni 75%; stretches Ni–S"}, {"frequency_cm-1": 229, "symmetry": "Au", "allowed_in": "infrared", "gruneisen_parameter": 1.93, "slope_cm-1_per_GPa": 5.5, "kinetic_energy_and_motion": "S 83%; stretches Ni–S and Cr–S"}, {"frequency_cm-1": 236, "symmetry": "Bu", "allowed_in": "infrared", "gruneisen_parameter": 1.17, "slope_cm-1_per_GPa": 3.5, "kinetic_energy_and_motion": "S 89%"}, {"frequency_cm-1": 240, "symmetry": "Bg", "allowed_in": "Raman", "gruneisen_parameter": 1.7, "slope_cm-1_per_GPa": 5.1, "kinetic_energy_and_motion": "S 97%"}, {"frequency_cm-1": 274, "symmetry": "Ag", "allowed_in": "Raman", "gruneisen_parameter": 0.71, "slope_cm-1_per_GPa": 2.4, "kinetic_energy_and_motion": "S 80%, Cr 20%"}, {"frequency_cm-1": 300, "symmetry": "Ag", "allowed_in": "Raman", "gruneisen_parameter": 1.14, "slope_cm-1_per_GPa": 4.3, "kinetic_energy_and_motion": "S 81%, Cr 19%; stretches Cr–S"}, {"frequency_cm-1": 315, "symmetry": "Bg", "allowed_in": "Raman", "gruneisen_parameter": 0.75, "slope_cm-1_per_GPa": 3.0, "kinetic_energy_and_motion": "S 74%, Cr 26%; stretches Cr–S"}, {"frequency_cm-1": 332, "symmetry": "Au", "allowed_in": "infrared", "gruneisen_parameter": 0.79, "slope_cm-1_per_GPa": 3.3, "kinetic_energy_and_motion": "S 67%, Cr 33%; stretches Cr–S"}, {"frequency_cm-1": 334, "symmetry": "Bu", "allowed_in": "infrared", "gruneisen_parameter": 1.25, "slope_cm-1_per_GPa": 5.2, "kinetic_energy_and_motion": "S 64%, Cr 32%; stretches Cr–S"}, {"frequency_cm-1": 338, "symmetry": "Bu", "allowed_in": "infrared", "gruneisen_parameter": 0.79, "slope_cm-1_per_GPa": 3.3, "kinetic_energy_and_motion": "S 74%, Cr 22%"}, {"frequency_cm-1": 340, "symmetry": "Ag", "allowed_in": "Raman", "gruneisen_parameter": 1.4, "slope_cm-1_per_GPa": 6.0, "kinetic_energy_and_motion": "S 78%, Cr 22%; stretches Cr–S"}, {"frequency_cm-1": 368, "symmetry": "Ag", "allowed_in": "Raman", "gruneisen_parameter": 1.03, "slope_cm-1_per_GPa": 4.7, "kinetic_energy_and_motion": "S 82%, Cr 18%; stretches Cr–S"}, {"frequency_cm-1": 379, "symmetry": "Bu", "allowed_in": "infrared", "gruneisen_parameter": 0.99, "slope_cm-1_per_GPa": 4.7, "kinetic_energy_and_motion": "S 61%, Cr 39%; stretches Cr–S"}], "bulk_modulus_GPa": 80, "percent_change_of_axes_for_1_percent_of_volume": {"a": 0.44, "b": 0.29, "c": 0.34}}, "ground_state": {"method": "r²SCAN", "program": "dft", "energy_above_hull_meV_per_atom": 10, "magnetic_order": "antiferromagnetic", "kind_of_order_is_decided_in_this_method": false}, "notes_on_the_results": {"notes": ["A separate calculation of its harmonic spectrum, by frozen waves, found no imaginary mode at its own wavevectors.", "The remaining notes are on the crystal's structure and ground state.", "The crystal lies 10 meV per atom above another structure of this formula, one from our own calculations in space group I4_1md.", "The magnetic order is undecided, since the lowest states are too close to rank with confidence."]}, "run_times": {"this_property": ["r²SCAN relaxation in a fixed cell, 7 runs (14 atoms, 225 k-points, spin-polarised): from 14 s (1 step) to 34 s (4 steps) on 16 vCPUs (AMD EPYC), summing to 2.7 min.", "r²SCAN finite-difference Γ-point phonons with their ground state, 3 runs (14 atoms, 225 k-points, spin-polarised): 6.9 to 13 min each on 16 vCPUs (Intel Xeon), summing to 27 min.", "Together these used 8.0 vCPU-hours."]}}